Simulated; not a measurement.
{"formula": "AmSiBO5", "space_group": "P3_1", "property": "band gap", "method": {"name": "HSE06, without phonons or spin–orbit coupling", "program": "our DFT code", "known_error": "We have no test on such magnets, and in our tests on four magnetic dioxides of actinides HSE06 missed the measured gap by 0.3 eV on average."}, "notes": ["The least direct gap is taken within one spin.", "With americium this gap may depend on the code: in our one test, of its diiodide, VASP's was 0.4 eV narrower than our DFT code's.", "HSE06's band edges were sought on its k-mesh, at points where the ground state's bands lie at or near their edges, and where its own levels pointed to a narrower gap. So a place that symmetry doesn't fix is usually taken from those bands, and is only rough.", "Spin–orbit coupling, which is left out, splits a partly filled f shell, and may change this gap markedly.", "Coordinates of k are in the reciprocal axes of the conventional cell.", "The remaining notes are on the crystal's structure and ground state.", "Nearly all the compounds of Am from which the hull is built are copies of like elements' compounds, so a missing competing phase is likelier than usual.", "A partly filled 5f shell has several states in r²SCAN, and a calculation can end in one that is up to 0.1 eV per atom above the lowest, with another gap and another ranking of the magnetic orders. In our tests against measurement, r²SCAN bound trivalent americium too weakly, by about 0.8 eV for each Am atom, and tetravalent by 0.4. So it can make americium divalent where it really isn't.", "The ground state's moments on americium are the spins alone, without the orbital moments that spin–orbit coupling brings. In trivalent americium, the usual kind, the orbital moment cancels the spin, so americium may really have no moment.", "r²SCAN puts the filled 5f levels of americium too high and the empty ones too low, so the real gap may be much wider than r²SCAN's, as it was by 1.5 to 2 eV in our tests of three dioxides.", "r²SCAN can choose the wrong magnetic order, or give one to a crystal that really has none."], "values": {"band_gap_eV": 3.43, "gap_type": "indirect, but nearly direct", "valence_top_at": "near k = (0, 0, 0.11)", "conduction_bottom_at": "A", "least_direct_gap_eV": 3.45, "least_direct_gap_at": "near k = (0, 0, 0.11)", "band_gap_with_spin_orbit_eV": null}, "structure": {"cell": {"a": 6.776, "c": 6.696}, "sites": [["Am", "3a", 0.0022, 0.4084, 0], ["Si", "3a", 0.0011, 0.4198, 0.4962], ["B", "3a", 0.1161, 0.1026, 0.3537], ["O", "3a", 0.0581, 0.0039, 0.551], ["O", "3a", 0.1405, 0.3354, 0.3475], ["O", "3a", 0.1532, 0.6067, 0.6612], ["O", "3a", 0.3524, 0.1575, 0.3032], ["O", "3a", 0.524, 0.3838, 0.6701]], "relaxed_in": "r²SCAN", "starting_structure": "a guess, made by putting other elements into another crystal's structure, with its cell estimated from like compounds, by learned potentials and a fit to DFT's volumes"}, "ground_state": {"method": "r²SCAN", "program": "our DFT code", "energy_above_hull_meV_per_atom": 0, "band_gap_eV": 0.7, "band_gap_with_spin_orbit_eV": 0.58, "magnetic_order": "ferromagnetic"}, "notes_on_the_results": {"notes": ["Both edges belong to the majority spin.", "HSE06 with spin–orbit coupling isn't set up here for magnets. The change that the coupling makes in r²SCAN would leave a gap of 3.32 eV, but what it does to this partly filled shell there needn't hold in HSE06.", "The remaining notes are on the crystal's structure and ground state.", "One compound that might be among its lowest competing phases, Am₃Si₂O₇(BO₃) (structure by analogy, space group Pbca, with 128 atoms in its primitive cell), went uncalculated, so the energy above the hull may be too low."]}, "run_times": {"this_property": ["Our DFT code, HSE06 single point with band energies, 2 runs (24 atoms, 3×3×3 k-mesh, bands at 5 k-points, spin-polarised): 4.8 to 8.4 min each on 16 vCPUs (Intel Xeon).", "Our DFT code, PBEsol+U single point, 2 runs (24 atoms, 12 k-points, spin-polarised): 24 to 52 s each on 4 vCPUs (Intel Xeon).", "Our DFT code, PBEsol+U search for the lowest filling of the orbitals (24 atoms, 12 k-points, spin-polarised, light settings): 2.0 min on 4 vCPUs (Intel Xeon).", "Together these used 3.7 vCPU-hours."]}}